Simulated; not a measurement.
{"formula": "MnNi3Ge2", "space_group": "P6_3/mmc", "property": "magnetic ground state among collinear orders", "method": {"name": "r²SCAN", "program": "dft", "known_error": "On metals of V to Ni other than oxides and halides in our tests, it told rightly whether a magnet has a net moment or is an antiferromagnet in 82 of 96, made strong magnets' net moments 14% too large on average, and gave moments to 13 of 22 that have no magnetic order. Its competing phases and elements may have used any of our builds. Put on one zero, their energies agreed within 0.13 meV per atom in nine of ten, but about one magnetic run in fifty ended in another state."}, "notes": ["The moments are spins alone, and a site's is that within a sphere whose radius is about 0.4 of its atom's shortest bond.", "A label such as Ni2 counts that element's sites, in the structure's order.", "Plain r²SCAN's moments in the antiferromagnetic metals that we tested were about right where the measured ones are large, but 1 to 2 μB too high where those are about 2 μB or less. Plain r²SCAN also gives moments, small or large, to many metals that have no magnetic order."], "caution": "Some of these results are doubtful; see the notes after them.", "structure": {"cell": {"a": 4.012, "c": 10.658}, "sites": [["Mn", "2b", 0, 0, 0.25], ["Ni", "2a", 0, 0, 0], ["Ni", "4f", "1/3", "2/3", 0.1268], ["Ge", "4f", "1/3", "2/3", 0.6048]], "relaxed_in": "r²SCAN", "starting_structure": "a calculated one from the Alexandria database"}, "values": {"magnetic_order": "antiferromagnetic", "kind_of_order_is_decided_in_this_method": true, "net_moment_μB_per_formula_unit": 0.0, "site_moments_μB": {"Mn": [3.85, -3.85], "Ni2": [0.22, -0.22]}, "list_of_orders": [{"order": "the ground state's order (spins opposed in none of the Mn–Mn pairs at 4.01 Å and all at 5.35 Å)", "energy_meV_per_magnetic_atom": -21}, {"order": "spins opposed in none of the Mn–Mn pairs at 4.01 Å and half at 5.35 Å", "energy_meV_per_magnetic_atom": -7.8}, {"order": "parallel spins", "energy_meV_per_magnetic_atom": 0}, {"order": "spins opposed in 2/3 of the Mn–Mn pairs at 4.01 Å and none at 5.35 Å", "energy_meV_per_magnetic_atom": 36}]}, "ground_state": {"method": "r²SCAN", "program": "dft", "energy_above_hull_meV_per_atom": 29}, "notes_on_the_results": {"notes": ["By their coarse meshes of k-points, the list's energies can be several meV off.", "Spins are parallel out to 4.01 Å, and opposed in all of the Mn–Mn pairs at 5.33 Å and in all at 6.67 Å. The spins form alternating (001) layers, 5.3 Å apart.", "This is the lowest state found from seven collinear starts. The list's distances and energies, per Mn, are from rougher runs with fewer k-points, on the structure relaxed from parallel spins. With the two compared states relaxed and with the full k-points, this state lies 16.0 meV per Mn below parallel spins. The list leaves out further states, from +46 up."]}}